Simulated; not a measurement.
{"formula": "C14H12Cl2F3NO5", "space_group": "P1", "property": "orbital make-up of the electronic states", "method": {"name": "r²SCAN+rVV10, with Löwdin's projections of the states", "program": "our DFT code", "known_error": "In our tests on 61 crystals, our DFT code and VASP agreed within 0.05 eV on a centre and 1 point on a share nine times in ten, but another choice of orbitals often changes a share by 10 to 60% of itself, and typically moves a centre by 0.1 eV, or by 0.3 for an early metal's d and 0.7 for a metal's p."}, "notes": ["Our DFT code projects the states on free atoms' orbitals, made orthogonal by Löwdin's method, and our own script averages over energy, so counts and shares are approximate.", "A shell's centre is the mean energy of the middle 80% of its filled states, over all its element's atoms, and its marks are the means around their 10% and 90% points. Its count includes its share of the bonds, so a formally empty shell has one too.", "What a shell has below the lowest energy that is counted, as in the 2s bands of N, O and F, is left out, so its count can be short.", "Energies are from the valence-band top, and states are counted down to −12 eV. A shell may have gaps between its marks, so its centre is a mean and needn't be a level. Weight in a distant band can pull a mark far out, and the centre too.", "The shares of the highest filled and the lowest empty state are means over any states that are degenerate with them. Those within 0.3 eV can differ, since a flatter band nearby can outweigh that state.", "The rest of the states lies in shells that aren't named, such as most elements' outer s, or in no orbital, as between the atoms.", "The remaining notes are on the crystal's structure and ground state.", "In a crystal of molecules, the gap in r²SCAN+rVV10 was typically 35 to 45% narrower than by G₀W₀ in our tests."], "structure": {"cell": {"a": 4.775, "b": 10.396, "c": 15.721, "alpha": 99.9, "beta": 94.76, "gamma": 90.65}, "sites": [["C", "1a", 0, 0, 0], ["C", "1a", -0.0012, 0.7449, 0.2478], ["C", "1a", 0.0503, 0.2307, 0.8094], ["C", "1a", 0.0833, 0.715, 0.5719], ["C", "1a", 0.1102, 0.1326, 0.049], ["C", "1a", 0.1599, -0.0014, 0.3229], ["C", "1a", 0.2059, 0.9693, 0.9307], ["C", "1a", 0.2127, 0.7658, 0.3138], ["C", "1a", 0.2652, 0.1063, 0.9112], ["C", "1a", 0.2647, 0.8318, 0.7946], ["C", "1a", 0.2748, 0.7132, 0.6531], ["C", "1a", 0.2922, 0.8935, 0.3507], ["C", "1a", 0.376, 0.201, 0.6098], ["C", "1a", 0.4152, 0.3797, 0.2998], ["C", "1a", 0.4217, 0.4266, 0.1586], ["C", "1a", 0.4184, 0.6409, 0.0432], ["C", "1a", 0.4512, 0.0924, 0.6463], ["C", "1a", 0.4788, 0.4945, 0.0227], ["C", "1a", 0.5165, 0.3202, 0.6365], ["C", "1a", 0.5743, 0.5996, 0.9054], ["C", "1a", 0.606, 0.4303, 0.3804], ["C", "1a", 0.6285, 0.8184, 0.1474], ["C", "1a", 0.6695, 0.1055, 0.7108], ["C", "1a", 0.6848, 0.4929, 0.9536], ["C", "1a", 0.7362, 0.3311, 0.7012], ["C", "1a", 0.8166, 0.2244, 0.7403], ["C", "1a", 0.8589, 0.8484, 0.2178], ["C", "1a", 0.943, 0.9755, 0.2572], ["H", "1a", -0.0009, 0.9262, 0.0414], ["H", "1a", 0.2221, 0.0973, 0.3527], ["H", "1a", 0.2535, 0.1233, 0.1054], ["H", "1a", 0.2274, 0.4383, 0.2992], ["H", "1a", 0.2261, 0.6677, 0.074], ["H", "1a", 0.2859, 0.4411, 0.9944], ["H", "1a", 0.3176, 0.6852, 0.3369], ["H", "1a", 0.3415, 0.6135, 0.6548], ["H", "1a", 0.3399, 0.0001, 0.6239], ["H", "1a", 0.3534, 0.2784, 0.3002], ["H", "1a", 0.399, 0.9323, 0.9586], ["H", "1a", 0.457, 0.1199, 0.8803], ["H", "1a", 0.4599, 0.7754, 0.6528], ["H", "1a", 0.4586, 0.4033, 0.6068], ["H", "1a", 0.4314, 0.5602, 0.8489], ["H", "1a", 0.6861, 0.3981, 0.9116], ["H", "1a", 0.7285, 0.0215, 0.7398], ["H", "1a", 0.7409, 0.6581, 0.8862], ["H", "1a", 0.8, 0.4368, 0.1105], ["H", "1a", 0.7893, 0.0078, 0.9691], ["H", "1a", 0.8956, 0.5187, 0.9846], ["H", "1a", 0.8853, 0.8657, 0.8414], ["H", "1a", 0.9436, 0.1991, 0.0688], ["H", "1a", 0.9372, 0.6458, 0.2184], ["O", "1a", 0.0272, 0.1296, 0.8522], ["O", "1a", 0.117, 0.7592, 0.7243], ["O", "1a", 0.1691, 0.4458, 0.1564], ["O", "1a", 0.2387, 0.3121, 0.8261], ["O", "1a", 0.2721, 0.1898, 0.9895], ["O", "1a", 0.4119, 0.685, 0.9654], ["O", "1a", 0.4396, 0.8894, 0.1315], ["O", "1a", 0.5186, 0.8521, 0.798], ["O", "1a", 0.5697, 0.3884, 0.2277], ["O", "1a", 0.6552, 0.6969, 0.1027], ["N", "1a", 0.0968, 0.876, 0.8563], ["N", "1a", 0.5885, 0.4398, 0.0965], ["Cl", "1a", 0.1026, 0.1876, 0.5294], ["Cl", "1a", 0.56, 0.9223, 0.4329], ["Cl", "1a", 0.7912, 0.1123, 0.2262], ["Cl", "1a", 0.8968, 0.4838, 0.731], ["F", "1a", -0.0031, 0.8368, 0.5671], ["F", "1a", 0.2195, 0.6723, 0.5017], ["F", "1a", 0.4703, 0.4238, 0.451], ["F", "1a", 0.6877, 0.5554, 0.3831], ["F", "1a", 0.8413, 0.3615, 0.3864], ["F", "1a", 0.851, 0.6393, 0.5676]], "relaxed_in": "r²SCAN+rVV10", "starting_structure": "a measured one from the Crystallography Open Database"}, "values": {"filled_shells": {"C 2p": {"electrons_per_atom": 2.5, "centre_eV": -5.12, "lower_mark_eV": -9.3, "upper_mark_eV": -1.3}, "H 1s": {"electrons_per_atom": 0.7, "centre_eV": -5.36, "lower_mark_eV": -9.5, "upper_mark_eV": -2.0}, "O 2p": {"electrons_per_atom": 4.5, "centre_eV": -3.54, "lower_mark_eV": -8.0, "upper_mark_eV": -0.6}, "N 2p": {"electrons_per_atom": 3.8, "centre_eV": -5.01, "lower_mark_eV": -9.8, "upper_mark_eV": -0.3}, "Cl 3p": {"electrons_per_atom": 5.0, "centre_eV": -2.69, "lower_mark_eV": -6.1, "upper_mark_eV": -0.7}, "F 2p": {"electrons_per_atom": 5.3, "centre_eV": -5.83, "lower_mark_eV": -9.7, "upper_mark_eV": -3.9}}, "shares_within_0.3_eV_of_the_valence_band_top_percent": {"C 2p": 38, "O 2p": 29, "N 2p": 14, "Cl 3p": 14, "H 1s": 3, "the rest": 2}, "shares_within_0.3_eV_of_the_conduction_band_bottom_percent": {"C 2p": 75, "O 2p": 15, "Cl 3p": 4, "the rest": 5}, "shares_of_the_highest_filled_state_percent": {"C 2p": 68, "Cl 3p": 26, "O 2p": 6, "the rest": 1}, "shares_of_the_lowest_empty_state_percent": {"C 2p": 77, "O 2p": 14, "Cl 3p": 4, "the rest": 5}}, "ground_state": {"method": "r²SCAN+rVV10", "program": "our DFT code", "energy_above_hull_meV_per_atom": 264, "magnetic_order": "none"}, "run_times": {"this_property": ["Our DFT code, r²SCAN+rVV10 single point with density of states (74 atoms, 54 k-points, 288-point k-mesh for the density of states): 9.2 min on 16 vCPUs (AMD EPYC)."]}}